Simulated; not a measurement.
{"formula": "Rb2AgNbS4", "space_group": "Fddd", "property": "effective masses", "method": {"name": "r²SCAN+rVV10 without spin–orbit coupling or phonons, as the bare bands' conductivity masses, averaged over each edge's carriers at 300 K", "program": "The DFT code and BoltzTraP2 26.3.1"}, "notes": ["A carrier's mass is the harmonic mean over directions.", "The distance to the next band is the least at one k-point, among the states within 0.1 eV of the edge.", "Coordinates of k are in the reciprocal axes of the conventional cell.", "The remaining notes are on the crystal's structure and ground state.", "r²SCAN+rVV10 puts Cu's and Ag's filled d levels too high, so such a compound's gap is typically 0.6 to 1.1 eV too narrow, and can close."], "caution": "Some of these results are doubtful; see the notes after them.", "structure": {"origin_choice": 2, "cell": {"a": 5.906, "b": 13.459, "c": 23.266}, "sites": [["Rb", "16g", 0.125, 0.125, 0.4443], ["Ag", "8a", 0.125, 0.125, 0.125], ["Nb", "8b", 0.125, 0.125, 0.625], ["S", "32h", 0.0917, 0.2737, 0.9322]], "relaxed_in": "r²SCAN+rVV10", "starting_structure": "a measured one from the Crystallography Open Database"}, "values": {"electron_mass_mₑ": 3.3, "electron_masses_by_direction_mₑ": {"along a": 2.1, "along b": 3.2, "along c": 7.4}, "electron_density_of_states_mass_mₑ": 6.2, "effective_density_of_conduction_states_at_300_K_per_cm3": 3.8e+20, "conduction_bottom_at": "Γ", "distance_to_the_next_conduction_band_eV": 0.0, "hole_mass_mₑ": 1.8, "hole_masses_by_direction_mₑ": {"along a": 0.9, "along b": 2.5, "along c": 6.1}, "hole_density_of_states_mass_mₑ": 3.3, "effective_density_of_valence_states_at_300_K_per_cm3": 1.5e+20, "valence_top_at": "near k = (0.49, 0, 0)", "distance_to_the_next_valence_band_eV": 0.0}, "ground_state": {"method": "r²SCAN+rVV10", "program": "dft", "energy_above_hull_meV_per_atom": 0, "magnetic_order": "none"}, "notes_on_the_results": {"on_the_method": {"known_error": "We have no test on bands as narrow as its electrons', whose masses depend strongly on the functional, and whose real carriers often hop as small polarons, while in our tests the holes' masses of nine semiconductors were 13% off HSE06's."}}, "run_times": {"this_property": ["r²SCAN+rVV10 single point with band energies, 5 runs (16 atoms, 20 k-points): from 9 s (bands at 40 k-points) to 27 s (bands at 264 k-points) on 16 vCPUs (AMD EPYC), summing to 1.8 min.", "r²SCAN+rVV10 single point with band energies, 2 runs (16 atoms, 20 k-points): 15 s (bands at 2 k-points) and 18 s (bands at 12 k-points) on 4 vCPUs (AMD EPYC).", "BoltzTraP2, band interpolation and Boltzmann transport (16 atoms, 11 bands, 509 irreducible k-points): 20 s on 4 vCPUs (AMD EPYC).", "Together these used 32 vCPU-minutes."]}}